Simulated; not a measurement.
{"formula": "Rb3Na3CrBr8", "space_group": "C2/m", "property": "Bader charges", "method": {"name": "r²SCAN+U+rVV10 (U = 1 eV on Cr), with Bader's analysis of the density", "program": "our DFT code", "known_error": "In our tests on over 100 crystals, our DFT code's and VASP's mean charges of an element differed by 0.01 e in the median, and by about 0.3 e at most, in perchlorates, where our DFT code's match a calculation with all the electrons."}, "notes": ["Sites are numbered by element in the order of the structure's list, and are given only where an element's atoms differ by 0.05 e or more.", "A Bader charge is not an oxidation state: in a salt it's usually smaller, and in an alloy it also counts how the atoms share the space.", "Our own script averages the atoms' charges, and gives any maximum of the density on a bond between two like atoms of a non-metal or metalloid to those atoms.", "The remaining notes are on the crystal's structure and ground state.", "In our tests on five chlorides and bromides, the gap in r²SCAN with a U was up to 1.5 eV too narrow.", "r²SCAN+U+rVV10 can choose the wrong magnetic order, or give one to a crystal that really has none.", "With a U, an order of the d orbitals can distort a crystal far more than it really does."], "caution": "The crystal's structure or ground state is in some doubt; see the notes after the results.", "values": {"mean_charges_e": {"Rb": 0.83, "Na": 0.88, "Cr": 1.29, "Br": -0.8}, "charges_of_unlike_sites_e": {"Br1": -0.83, "Br2": -0.85, "Br3": -0.77}, "mean_basin_volumes_Å3": {"Rb": 28.4, "Na": 9.8, "Cr": 13.3, "Br": 42.0}}, "structure": {"cell": {"a": 14.99, "b": 8.49, "c": 9.246, "beta": 123.03}, "sites": [["Rb", "2a", 0, 0, 0], ["Rb", "4e", 0.25, 0.25, 0], ["Na", "2d", 0, 0.5, 0.5], ["Na", "4f", 0.25, 0.25, 0.5], ["Cr", "2c", 0, 0, 0.5], ["Br", "4i", 0.2434, 0, 0.715], ["Br", "4i", 0.2644, 0, 0.2912], ["Br", "8j", 0.0109, 0.219, 0.314]], "relaxed_in": "r²SCAN+U+rVV10 (U = 1 eV on Cr)", "starting_structure": "a calculated one from the Alexandria database"}, "ground_state": {"method": "r²SCAN+U+rVV10", "program": "our DFT code", "energy_above_hull_meV_per_atom": 47, "magnetic_order": "ferromagnetic", "kind_of_order_is_decided_in_this_method": false}, "notes_on_the_results": {"notes": ["The basins leave out 6% of the cell, where the density is under 0.001 electrons per bohr³.", "The remaining notes are on the crystal's structure and ground state.", "The crystal's relaxation began in space group R-3m with 15 atoms in the primitive cell, and didn't keep that symmetry.", "The magnetic order is undecided, since the lowest states are too close to rank with confidence. The spins lie 8.5 Å or more apart and hardly couple, so they would be paramagnetic at all but the lowest temperatures."]}, "run_times": {"this_property": ["Our DFT code, r²SCAN+U+rVV10 single point with Bader charges (15 atoms, 96 k-points, spin-polarised): 54 s on 16 vCPUs (Intel Xeon)."]}}